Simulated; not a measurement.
{"formula": "Ca5As4P4", "space_group": "C2/m", "property": "phonon spectrum", "method": {"name": "harmonic phonons by finite displacements in r²SCAN", "program": "The DFT code for the forces and phonopy 4.13 for the interpolation, with our own scripts for the force constants and sums", "known_error": "In our tests of r²SCAN on insulators without moments, the highest optical frequency at Γ, without any longitudinal shift, was typically 1.3% from the measured one (91 crystals) and the entropy at 298 K 1.2% (62), with nine in ten within about 6 and 4%, but one soft polar mode was 30% too low."}, "notes": ["The force constants are from frozen waves at 6 distinct wavevectors, on a superlattice that is at least 14 Å across.", "The LO–TO splitting is from Born charges and ε∞ found by perturbation theory with r²SCAN.", "The optical frequencies at Γ are without the shift of the longitudinal modes.", "The sums over the modes are given whether or not the crystal survives to each temperature, and leave out anharmonicity and thermal expansion.", "An instability between the calculated wavevectors could be missed, as could a weak one to a uniform strain.", "The Debye temperature is that of a Debye spectrum with the same mean frequency, and can lie far from the usual one, which rests on the sound waves.", "The dispersion's lines are in the reciprocal axes of the conventional cell, and run from Γ up to the wave that doubles the primitive cell. A point with * is interpolated, which is least sure for the lowest branches, and can make a real mode imaginary. At ζ = 0 the longitudinal modes have their shift for that direction.", "Wavevectors q are in the reciprocal axes of the conventional cell. After ≡ comes the shortest equivalent one.", "The remaining notes are on the crystal's structure and ground state.", "The gap in r²SCAN is typically 20 to 30% too narrow, by our tests."], "structure": {"cell": {"a": 7.038, "b": 12.196, "c": 7.623, "beta": 108.37}, "sites": [["Ca", "2a", 0, 0, 0], ["Ca", "4g", 0, 0.3297, 0], ["Ca", "4h", 0, 0.1619, 0.5], ["As", "8j", 0.2349, 0.3439, 0.7406], ["P", "4i", 0.279, 0, 0.7402], ["P", "4i", 0.454, 0, 0.3394]], "relaxed_in": "r²SCAN", "starting_structure": "a calculated one, made by putting other elements into a structure from the Materials Project or the Crystallography Open Database and relaxing it with the learned potential PET-OMat"}, "values": {"has_imaginary_modes": false, "highest_frequency_cm-1": 476, "optical_frequencies_at_gamma_cm-1": [66, 83, 106, 117, 124, 128, 129, 131, 135, 138, 143, 148, 161, 166, 167, 170, 172, 176, 192, 204, 211, 216, 216, 224, 224, 233, 236, 237, 252, 264, 293, 373, 378, 383, 454, 461], "highest_longitudinal_frequency_at_gamma_cm-1": 475, "frequencies_at_zone_boundary_cm-1": {"q = (1, 0, 0) ≡ (0, 1, 0)": [56, 76, 76, 80, 82, 103, 109, 113, 115, 123, 124, 128, 141, 151, 155, 158, 161, 168, 169, 172, 184, 193, 210, 212, 218, 218, 218, 227, 229, 236, 239, 243, 269, 292, 377, 385, 394, 465, 468], "q = (0, 0, 1/2)": [63, 71, 75, 79, 92, 96, 109, 109, 111, 120, 124, 129, 129, 133, 156, 162, 173, 173, 174, 180, 190, 190, 201, 206, 206, 216, 220, 229, 234, 234, 258, 266, 268, 302, 372, 379, 386, 454, 460], "q = (1/2, 1/2, 0)": [65, 73, 80, 85, 99, 100, 105, 113, 114, 124, 124, 129, 141, 144, 144, 146, 161, 174, 179, 185, 190, 196, 200, 204, 209, 219, 221, 231, 235, 236, 238, 247, 271, 286, 379, 383, 398, 462, 473], "q = (1/2, 1/2, 1/2)": [66, 70, 76, 80, 88, 96, 97, 106, 117, 127, 129, 134, 139, 147, 148, 155, 167, 169, 178, 180, 187, 192, 196, 205, 211, 220, 221, 224, 229, 234, 246, 258, 263, 287, 380, 385, 392, 467, 472], "q = (1, 0, 1/2) ≡ (0, 1, 1/2)": [67, 78, 84, 90, 97, 99, 100, 107, 112, 123, 126, 127, 129, 151, 151, 154, 169, 170, 172, 180, 190, 190, 205, 210, 214, 216, 216, 229, 230, 233, 239, 256, 263, 289, 382, 384, 394, 460, 473]}, "dispersion_cm-1": {"(ζ, 0, 0)": {"ζ = 0": [0, 0, 0, 78, 83, 106, 117, 126, 128, 129, 131, 135, 138, 148, 149, 161, 166, 167, 170, 173, 176, 192, 204, 212, 216, 219, 224, 233, 236, 237, 245, 256, 264, 294, 373, 378, 383, 461, 471], "ζ = 1/2*": [68, 72, 85, 85, 95, 102, 107, 111, 111, 118, 125, 125, 134, 138, 155, 158, 164, 172, 177, 181, 187, 198, 203, 206, 207, 216, 221, 233, 233, 236, 238, 246, 271, 288, 378, 384, 398, 461, 474], "ζ = 1": [56, 76, 76, 80, 82, 103, 109, 113, 115, 123, 124, 128, 141, 151, 155, 158, 161, 168, 169, 172, 184, 193, 210, 212, 218, 218, 218, 227, 229, 236, 239, 243, 269, 292, 377, 385, 394, 465, 468]}, "(0, ζ, 0)": {"ζ = 0": [0, 0, 0, 66, 83, 106, 117, 124, 128, 129, 135, 135, 138, 143, 152, 161, 167, 170, 172, 176, 176, 192, 204, 211, 216, 217, 224, 224, 233, 237, 252, 260, 264, 293, 378, 383, 389, 454, 461], "ζ = 1/2*": [36, 47, 68, 70, 82, 103, 103, 116, 125, 125, 130, 137, 141, 147, 151, 153, 162, 168, 171, 181, 188, 199, 203, 207, 214, 216, 221, 226, 230, 238, 249, 253, 267, 291, 378, 384, 392, 460, 465], "ζ = 1": [56, 76, 76, 80, 82, 103, 109, 113, 115, 123, 124, 128, 141, 151, 155, 158, 161, 168, 169, 172, 184, 193, 210, 212, 218, 218, 218, 227, 229, 236, 239, 243, 269, 292, 377, 385, 394, 465, 468]}, "(0, 0, ζ)": {"ζ = 0": [0, 0, 0, 69, 83, 106, 117, 128, 128, 129, 131, 135, 138, 143, 148, 161, 166, 169, 170, 173, 176, 192, 204, 211, 216, 217, 224, 233, 236, 237, 248, 264, 266, 302, 373, 378, 383, 455, 461], "ζ = 1/4*": [39, 40, 61, 70, 86, 104, 111, 115, 121, 122, 127, 133, 134, 150, 154, 158, 168, 170, 172, 175, 183, 197, 198, 208, 213, 216, 223, 230, 233, 236, 256, 264, 267, 302, 372, 379, 385, 455, 461], "ζ = 1/2": [63, 71, 75, 79, 92, 96, 109, 109, 111, 120, 124, 129, 129, 133, 156, 162, 173, 173, 174, 180, 190, 190, 201, 206, 206, 216, 220, 229, 234, 234, 258, 266, 268, 302, 372, 379, 386, 454, 460]}}, "density_of_states": {"bin_width_cm-1": 25, "percent_of_modes": [0, 1, 5, 9, 11, 12, 10, 10, 12, 10, 5, 3, 0, 0, 0, 7, 0, 0, 5, 0]}, "mean_frequency_cm-1": 198, "mean_frequency_by_element_cm-1": {"Ca": 168, "As": 150, "P": 285}, "debye_temperature_of_the_mean_frequency_K": 380, "widest_gap_cm-1": 69, "branch_groups": [{"branches": 33, "range_cm-1": [0, 271], "kinetic_energy_percent": {"Ca": 45, "As": 35, "P": 20}}, {"branches": 1, "range_cm-1": [286, 302], "kinetic_energy_percent": {"P": 70, "As": 23}}, {"branches": 3, "range_cm-1": [371, 399], "kinetic_energy_percent": {"P": 87, "As": 12}}, {"branches": 2, "range_cm-1": [454, 476], "kinetic_energy_percent": {"P": 98}}], "zero_point_energy_meV_per_atom": 36.9, "vibrational_free_energy_meV_per_atom": {"50 K": 37, "100 K": 33, "200 K": 17, "298 K": -10, "600 K": -134, "1000 K": -357}, "vibrational_entropy_J_per_K_mol_atoms": {"50 K": 2.6, "100 K": 9.4, "200 K": 21.7, "298 K": 30.4, "600 K": 47.0, "1000 K": 59.6}, "isochoric_heat_capacity_J_per_K_mol_atoms": {"50 K": 5.9, "100 K": 14.1, "200 K": 20.7, "298 K": 22.8, "600 K": 24.4, "1000 K": 24.7}, "isochoric_specific_heat_at_298_K_J_per_g_K": 0.475, "mean_on_site_force_constant_N_per_m": {"Ca": 74, "As": 120, "P": 175}, "rms_displacement_along_one_axis_at_298_K_Å": {"Ca": 0.108, "As": 0.089, "P": 0.087}, "rms_displacement_along_one_axis_at_0_K_Å": {"Ca": 0.054, "As": 0.043, "P": 0.05}, "rms_displacement_by_axis_at_298_K_Å": {"Ca": {"a": 0.114, "b": 0.099, "c": 0.115}, "As": {"a": 0.093, "b": 0.084, "c": 0.091}, "P": {"a": 0.081, "b": 0.091, "c": 0.087}}}, "ground_state": {"method": "r²SCAN", "program": "dft", "energy_above_hull_meV_per_atom": 0, "magnetic_order": "none"}, "notes_on_the_results": {"notes": ["The zone's boundary is listed only where a wave doubles the cell. The softest mode there has 54% of its kinetic energy on Ca, 35% on As and 10% on P. Ca moves furthest."]}, "run_times": {"this_property": ["r²SCAN single point, 106 runs: from 10 s (13 atoms, 128 k-points) to 66 s (26 atoms, 64 k-points) on 16 vCPUs, summing to 44 min.", "r²SCAN DFPT permittivity and Born charges with their ground state (13 atoms, 100 k-points, further k-points of its own for the field's response): 66 s on 16 vCPUs (AMD EPYC).", "phonopy, phonon spectrum and thermal properties from given force constants (13 atoms): 3 s on 4 vCPUs (AMD EPYC).", "phonopy, phonon density of states from given force constants (13 atoms): 3 s on 4 vCPUs (AMD EPYC).", "phonopy, phonon dispersion from given force constants (13 atoms): 2 s on 4 vCPUs (AMD EPYC).", "Together these used 12 vCPU-hours."]}}